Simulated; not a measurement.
{"formula": "CsFe4HC13O13", "space_group": "Cc", "property": "Bader charges", "method": {"name": "r²SCAN+rVV10, with Bader's analysis of the density", "program": "our DFT code", "known_error": "In our tests on over 100 crystals, our DFT code's and VASP's mean charges of an element differed by 0.01 e in the median, and by about 0.3 e at most, in perchlorates, where our DFT code's match a calculation with all the electrons."}, "notes": ["Sites are numbered by element in the order of the structure's list, and are given only where an element's atoms differ by 0.05 e or more.", "A Bader charge is not an oxidation state: in a salt it's usually smaller, and in an alloy it also counts how the atoms share the space.", "Our own script averages the atoms' charges, and gives any maximum of the density on a bond between two like atoms of a non-metal or metalloid to those atoms.", "The remaining notes are on the crystal's structure and ground state.", "The gap in r²SCAN+rVV10 is typically 20 to 30% too narrow, by our tests."], "caution": "The crystal's structure or ground state is in some doubt; see the notes after the results.", "structure": {"cell": {"a": 9.373, "b": 13.875, "c": 14.816, "beta": 92.89}, "sites": [["Cs", "4a", 0.0005, 0.0473, 0.0022], ["Fe", "4a", 0.0158, 0.3293, 0.6935], ["Fe", "4a", 0.2092, 0.2874, 0.8182], ["Fe", "4a", 0.3033, 0.2523, 0.2715], ["Fe", "4a", 0.4702, 0.1267, 0.3599], ["H", "4a", 0.4915, 0.0762, 0.2612], ["C", "4a", 0.0051, 0.2303, 0.6209], ["C", "4a", 0.0246, 0.2398, 0.8047], ["C", "4a", 0.105, 0.4504, 0.9034], ["C", "4a", 0.1895, 0.3666, 0.6713], ["C", "4a", 0.1792, 0.2709, 0.356], ["C", "4a", 0.2141, 0.1556, 0.2205], ["C", "4a", 0.2357, 0.2398, 0.926], ["C", "4a", 0.2321, 0.3361, 0.1908], ["C", "4a", 0.3037, 0.1965, 0.7643], ["C", "4a", 0.3316, 0.0429, 0.3652], ["C", "4a", 0.348, 0.3755, 0.8243], ["C", "4a", 0.4369, 0.0862, 0.1178], ["C", "4a", 0.432, 0.1848, 0.4611], ["O", "4a", 0.0023, 0.1653, 0.5724], ["O", "4a", 0.0916, 0.2799, 0.4069], ["O", "4a", 0.1469, 0.0944, 0.1869], ["O", "4a", 0.1806, 0.493, 0.4374], ["O", "4a", 0.1833, 0.3892, 0.1385], ["O", "4a", 0.2436, 0.014, 0.8723], ["O", "4a", 0.2458, 0.2079, 0.9979], ["O", "4a", 0.2869, 0.3962, 0.6343], ["O", "4a", 0.3674, 0.1378, 0.7295], ["O", "4a", 0.3909, 0.0291, 0.0683], ["O", "4a", 0.4073, 0.2228, 0.5276], ["O", "4a", 0.444, 0.4272, 0.8308], ["O", "4a", 0.4617, 0.3384, 0.3179]], "relaxed_in": "r²SCAN+rVV10", "starting_structure": "a measured one from the Crystallography Open Database"}, "values": {"mean_charges_e": {"Cs": 0.95, "Fe": 0.78, "H": -0.24, "C": 0.92, "O": -1.21}, "charges_of_unlike_sites_e": {"Fe1": 0.75, "Fe2": 0.8, "Fe3": 0.83, "Fe4": 0.72, "C1": 0.97, "C2": 0.26, "C3": 0.95, "C4": 0.88, "C5": 0.98, "C6": 0.95, "C7": 0.98, "C8": 1.01, "C9": 1.01, "C10": 0.99, "C11": 0.95, "C12": 1.01, "C13": 0.98}, "mean_basin_volumes_Å3": {"Cs": 35.2, "Fe": 9.2, "H": 6.5, "C": 9.6, "O": 19.4}}, "ground_state": {"method": "r²SCAN+rVV10", "program": "our DFT code", "energy_above_hull_meV_per_atom": 389, "magnetic_order": "none"}, "notes_on_the_results": {"notes": ["The basins leave out 5% of the cell, where the density is under 0.001 electrons per bohr³.", "The remaining notes are on the crystal's structure and ground state.", "Its volume ends 6% smaller than in the measured structure from which it began."]}, "run_times": {"this_property": ["Our DFT code, r²SCAN+rVV10 single point with Bader charges (64 atoms, 48 k-points): 2.2 min on 16 vCPUs (AMD EPYC)."]}}